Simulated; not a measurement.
{"formula": "ZnS", "space_group": "P3m1", "property": "surface energy and band edges", "of": {"face": "(0 1 -1 11)", "terminations": ["ZnS, with ZnS at 1.87 Å beneath it as cut", "ZnS, with ZnS at 1.87 Å beneath it as cut"]}, "method": {"name": "r²SCAN on a slab, with HSE06 for the band edges that are marked so", "program": "dft", "known_error": "We haven't tested such a face's values against measurement."}, "notes": ["The surface stress is rough: in our test on one face of a metal, it went from 0.8 to 1.9 N/m with the mesh and the thickness.", "The cut breaks 10.1 Zn–S (2.33 to 2.34 Å) bonds per nm², for the two new faces together.", "The slab's two sides end in the same planes, but their atoms may lie differently, so its energy and stress are their means, and any pair of numbers has one for each.", "The slab is bare and stoichiometric. A learned potential (PET-OMat) chose its cut and starting positions, from which r²SCAN relaxed it, with its middle held. A reconstruction may have been missed.", "The remaining notes are on the crystal's structure and ground state.", "The gap in r²SCAN is typically 20 to 30% too narrow, by our tests."], "caution": "Some of these results are doubtful; see the notes after them.", "values": {"mean_surface_energy_J_per_m2": 0.65, "ionisation_energy_eV": null, "electron_affinity_eV": null, "mean_tensile_surface_stress_averaged_over_directions_N_per_m": 0.2, "outer_atoms_move_out_from_slab_middle_A": [{"S": 0.13, "Zn": -0.43}, {"S": 0.15, "Zn": {"least": -0.65, "greatest": -0.39}}]}, "structure": {"cell": {"a": 3.81, "c": 24.91}, "sites": [["Zn", "1a", 0, 0, 0], ["Zn", "1a", 0, 0, 0.2504], ["Zn", "1a", 0, 0, 0.6253], ["Zn", "1b", "1/3", "2/3", 0.1251], ["Zn", "1b", "1/3", "2/3", 0.3755], ["Zn", "1b", "1/3", "2/3", 0.7502], ["Zn", "1c", "2/3", "1/3", 0.5004], ["Zn", "1c", "2/3", "1/3", 0.8751], ["S", "1a", 0, 0, 0.0937], ["S", "1a", 0, 0, 0.3442], ["S", "1a", 0, 0, 0.719], ["S", "1b", "1/3", "2/3", 0.2189], ["S", "1b", "1/3", "2/3", 0.4691], ["S", "1b", "1/3", "2/3", 0.8439], ["S", "1c", "2/3", "1/3", 0.594], ["S", "1c", "2/3", "1/3", 0.9688]], "relaxed_in": "r²SCAN", "starting_structure": "a calculated one from the Materials Project", "slab": {"atoms": 144, "thickness_A": 16.8, "surface_cell": {"a": 3.81, "b": 44.06, "gamma": 92.5}}}, "ground_state": {"method": "r²SCAN", "program": "dft", "energy_above_hull_meV_per_atom": 0, "magnetic_order": "none"}, "notes_on_the_results": {"notes": ["Once relaxed, the slab seems to have an electric field inside, which tilts its levels from one face to the other. So its levels are unreliable, and aren't given as values.", "The slab has next to no gap, because its faces have states of their own or charge passes between them. Moments or a larger reconstruction could open a gap and lower the energy."]}, "run_times": {"this_property": ["The learned potential PET-OMat, first guess at the structure, which DFT may not use (16 atoms): 17 s on 4 vCPUs (AMD EPYC).", "The learned potential PET-OMat, screening and relaxations of candidate slabs, 5 runs (at most 128 atoms): from 46 s (1 face) to 11 min (15 faces) on 16 vCPUs, summing to 16 min.", "r²SCAN relaxation in a fixed cell, 5 runs (cell with vacuum): from 49 s (96 atoms, 3 k-points, 3 steps) to 6.7 min (144 atoms, 10 k-points, 5 steps) on 16 vCPUs (AMD EPYC), summing to 15 min.", "r²SCAN single point, 24 runs: from 31 s (96 atoms, 2 k-points, cell with vacuum) to 29 min (144 atoms, 27 k-points, cell with vacuum) on 16 vCPUs (AMD EPYC), summing to 2.8 h.", "r²SCAN single point, 5 runs (16 atoms): from 25 s (48 k-points) to 40 s (78 k-points) on 4 vCPUs (AMD EPYC), summing to 2.5 min.", "r²SCAN single point with band energies, 2 runs (144 atoms, cell with vacuum): 5.4 min (4 k-points, bands at 11 k-points) and 20 min (30 k-points, bands at 14 k-points) on 16 vCPUs (AMD EPYC).", "r²SCAN single point with band energies (16 atoms, 36 k-points, bands at 1 k-point): 11 s on 4 vCPUs (AMD EPYC).", "HSE06 single point (16 atoms, 36 k-points): 24 s on 16 vCPUs (AMD EPYC).", "HSE06 single point, 2 runs (96 atoms, cell with vacuum): 39 min (2 k-points) and 75 min (6 k-points) on 32 vCPUs.", "Together these used 121 vCPU-hours.", "These runs were for 8 cuts of its faces together."]}}